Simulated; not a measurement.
{"what": "Modifying a surface, as before an etch: added HBr, on bare amorphous HfO₂", "coverage": "12 HBr molecules in the cell, which is 10.0 per nm²", "series": "The coverage changes, through 1, 3, 6, 9 and 12 in the cell.", "method": "Plane-wave PAW DFT in our DFT code, with a smooth cutoff centred on 570 eV, a Γ-centred 2×2 mesh, a dipole correction, and Gaussian smearing of 0.02 eV, extrapolated to zero. Slabs and gases were relaxed in r²SCAN+rVV10. RPBE, rev-vdW-DF2 and HSE06 are single points on the r²SCAN+rVV10 structures and lattice, and of those only rev-vdW-DF2 has dispersion. The cell keeps the untreated lattice, so a modified layer can be strained. Energies have no zero-point, thermal or spin–orbit terms, and none is a barrier. Each slab's energy had a search for lower electronic states, spin-polarised ones included (a lighter one in HSE06). Each gas is the lowest of a few shapes, in each functional's own lowest spin, which needn't be the measured ground state.", "starting_surface": "Hf₂₈H₆O₅₉, over 119.5 Å². The slab was cut from a glass that the learned potential PET-MAD-S 1.6 quenched from the melt, and that r²SCAN+rVV10 relaxed to zero stress. Its lower part is held, and carries three split water molecules. That potential placed the water, and annealed the slab, and r²SCAN+rVV10 then chose among several forms. This is one patch of 1.2 nm² of one glass, whose sites differ from each other and from other patches'.", "search": "Basin hopping with short anneals, on the learned potentials PET-MAD-XS and PET-MAD-S (1.6), which have no spin, tried 11,274 structures, with the added atoms on the surface, in its bonds and beneath it. From the lowest, 400 more were tried on another learned potential. The lowest structures at a neighbouring coverage (after a further search) and with other added elements were also tried here, first on a learned potential. The structure shown was missed by this coverage's own search, and found by a further search from a neighbouring coverage's lowest. The surface's own atoms could move, but none was added or lost. A structure didn't count if a molecule had come off (but for a hydride that hydrogen bonds hold), if two like added atoms had bonded, if one lay among the held atoms, or if it stood over 6 Å above the starting top. DFT calculated 28 of them and relaxed 21, with PET-MAD-S choosing the optimiser's steps. The lowest in this cell needn't be the real surface's form, nor one that it can reach.", "known_errors": "This surface's values haven't been checked against measurements. On elemental metals, r²SCAN+rVV10 overbound 14 measured adatoms by a mean 12% of their bonds (0.41 eV), and RPBE erred by 5%. Against nine measured enthalpies of reactions among main-group gases, the bare electronic energies were off by a mean 2% (0.16 eV) in r²SCAN+rVV10, 8% in RPBE, 5% in rev-vdW-DF2 and 2% in HSE06. Against four of tungsten's fluorides, which also lack spin–orbit coupling, r²SCAN+rVV10 overbound by a mean 7% (0.9 eV). Removal energies haven't been checked against measurements, and aren't etch rates. They can jump by several eV between coverages, with how well the hole heals. Of about 1,600 whose remaining atoms another calculation also reached, a fifth were over 10% lower with the rest in its lowest known form. RPBE's removal energies can be far below the others'. In one test each on Si, TiN and HfO₂, relaxing the slabs in RPBE at its own volume raised them by 1, 5 and 19% (up to 0.65 eV), which closed under a fifth of that difference. A second search, twice as hard and from another seed, ended over 0.05 eV a cell above or below the first in 3 of 78 plain overlayers, and in 33 of 76 rebuilt layers. Those 33 differed by a median 3% of the mean reaction energy (0.04 eV), and four by over 10%. On the same structures and one k-point, VASP differed from our DFT code by a mean 0.7% in both 173 reaction energies (0.01 eV) and 100 removal energies (0.03 eV). Lower structures can still have been missed. A rebuilt layer's shift of levels depends on the structure that its search ended in, which all the methods share. In 76 such layers a second search moved it by a mean 22% (0.24 eV) in r²SCAN+rVV10, and by up to 2 eV, with a change of sign. It moved 78 plain overlayers' shifts by a mean 4%, and seven of those by 0.05 to 0.5 eV.", "lowest_structure_in_r²SCAN+rVV10": "Back bonds broken in the cell: 9. Added atoms that lie beneath a neighbour, other than H on N, O or a halogen: 2. Atoms other than H, N, O, S and halogens that lie over 1.2 Å from the starting places that they best match: 1 Hf (up to 7.2 Å; 1 lifted by over 1.5 Å, and at most 4.2). Still whole: 1 of the 12 HBr. New bonds among the surface's own atoms: 3 Hf–O. Formed, and still on the surface: 4 H₂O (4 bonded to an atom of the surface).", "reaction_energies_eV (negative is downhill)": [{"reaction": "HBr(g) → HBr(surface, split or whole)", "mean_from_the_starting_surface": {"r²SCAN+rVV10": -1.22, "RPBE": -0.5, "rev-vdW-DF2": -1.03, "HSE06": -0.92}, "methods_on_its_sign": "they agree", "mean_from_9_to_12_in_the_cell": {"r²SCAN+rVV10": -0.56, "RPBE": -0.11, "rev-vdW-DF2": -0.48, "HSE06": -0.33}}], "taking_off_an_atom": {"about": "The energy to take one atom of the surface into the gas, alone or with ligands from within 5 Å. PET-MAD-S ranked up to 12 unlike atoms that have enough within that reach, mostly with only their own and the nearest others, and DFT relaxed what the easiest of those left behind. That had no further search, so each value is an upper bound on its reaction's energy in this cell. A lone atom was taken from a modified site. Bonds and moves are net changes, since a like atom can drop into the hole. Only these products were tried.", "from_this_surface": [{"leaves_as": "HfBr₄(g)", "its_unpaired_electrons_in_r²SCAN+rVV10": 0, "energy_eV": {"r²SCAN+rVV10": 1.76, "RPBE": 0.03, "rev-vdW-DF2": 1.46, "HSE06": 0.85}, "methods_on_the_sign": "too near zero to tell", "bonds_cut": {"Hf–Br": 2}, "its_ligands": "It had 4 of its 4 ligands already.", "atoms_tried": 1, "largest_move_of_the_rest_Å": 0.77}, {"leaves_as": "H₂O(g)", "its_unpaired_electrons_in_r²SCAN+rVV10": 0, "energy_eV": {"r²SCAN+rVV10": 1.1, "RPBE": 0.58, "rev-vdW-DF2": 0.97, "HSE06": 0.9}, "methods_on_the_sign": "they agree", "bonds_cut": {"Hf–O": 1}, "its_ligands": "It had 2 of its 2 ligands already.", "atoms_tried": 4, "largest_move_of_the_rest_Å": 1.36}]}, "the_modified_layer": {"about": "All in r²SCAN+rVV10, as means over each group. For the surface's own atoms, two numbers are the values before and after the modification. Bonds are judged by distance. A back bond joins two of the starting surface's atoms, other than H and terminal groups, and counts as broken once it's 25% longer or another atom has gone into it. ICOHP (more negative for a stronger covalent bond, and not a bond energy) and the bond order ICOBI come from our DFT code's own, still provisional projection, and compare only between bonds of the same elements. Bader's charges are left out where their basins are in doubt. Löwdin's depend on the projection, and show only trends.", "added_atoms": [{"atoms": "6 Br, bonded to 1 Hf", "height_over_those_Å": 0.96, "Bader_charge_e": -0.61, "Löwdin_charge_e": -0.29, "Br–Hf": {"length_Å": 2.586, "range_Å": [2.46, 2.75], "ICOHP_eV": -4.37, "ICOBI": 0.84}}, {"atoms": "3 Br, bonded to 2 Hf", "height_over_those_Å": 1.73, "Bader_charge_e": -0.65, "Löwdin_charge_e": -0.32, "Br–Hf": {"length_Å": 2.882, "range_Å": [2.63, 3.21], "ICOHP_eV": -2.48, "ICOBI": 0.42}}, {"atoms": "1 Br, bonded to 2 Hf, with at least one of those over 0.6 Å above it", "height_over_those_Å": -0.06, "Bader_charge_e": -0.69, "Löwdin_charge_e": -0.34, "Br–Hf": {"length_Å": 2.796, "range_Å": [2.75, 2.84], "ICOHP_eV": -2.68, "ICOBI": 0.41}}, {"atoms": "1 Br, bonded to 1 Hf, with at least one of those over 0.6 Å above it", "height_over_those_Å": -1.61, "Bader_charge_e": -0.66, "Löwdin_charge_e": -0.36, "Br–Hf": {"length_Å": 2.689, "ICOHP_eV": -3.36, "ICOBI": 0.59}}, {"atoms": "1 Br, bonded to 1 H", "height_over_those_Å": -0.43, "Bader_charge_e": -0.2, "Löwdin_charge_e": -0.12, "Br–H": {"length_Å": 1.447, "ICOHP_eV": -6.62, "ICOBI": 0.88}}, {"atoms": "11 H, bonded to 1 O", "height_over_those_Å": 0.54, "Bader_charge_e": 0.62, "Löwdin_charge_e": 0.39, "H–O": {"length_Å": 0.981, "ICOHP_eV": -8.78, "ICOBI": 0.72}}, {"atoms": "1 H, bonded to 1 Br", "height_over_those_Å": 0.43, "Bader_charge_e": 0.19, "Löwdin_charge_e": 0.19, "H–Br": {"length_Å": 1.447, "ICOHP_eV": -6.62, "ICOBI": 0.88}}], "lowest_and_highest_added_atom_over_the_starting_top_Å": [-1.64, 4.94], "mean_distance_to_the_nearest_like_added_atom_Å": {"H": 2.15, "Br": 3.57}, "the_surface's_atoms": [{"atoms": "4 Hf, bonded to 1 Br of the added atoms", "rise_Å": -0.03, "Bader_charge_e": [2.67, 2.66], "change_of_Löwdin_charge_e": -0.12, "back_bonds_an_atom": {"before": 5.8, "kept": 5.5, "broken": 0.2, "new": {"O": 0.2}}, "kept_back_bonds": {"to": "O", "length_Å": [2.138, 2.138], "ICOHP_eV": [-4.74, -4.49], "ICOBI": [0.605, 0.543]}}, {"atoms": "1 Hf, bonded to 2 Br of the added atoms", "rise_Å": 0.17, "Bader_charge_e": [2.65, 2.66], "change_of_Löwdin_charge_e": -0.1, "back_bonds_an_atom": {"before": 5.0, "kept": 5.0}, "kept_back_bonds": {"to": "O", "length_Å": [2.046, 2.141], "ICOHP_eV": [-5.66, -4.52], "ICOBI": [0.724, 0.565]}}, {"atoms": "1 Hf, bonded to 3 Br of the added atoms", "rise_Å": -0.33, "Bader_charge_e": [2.66, 2.64], "change_of_Löwdin_charge_e": -0.13, "back_bonds_an_atom": {"before": 5.0, "kept": 3.0, "broken": 2.0, "new": {"O": 1.0}}, "kept_back_bonds": {"to": "O", "length_Å": [2.099, 2.089], "ICOHP_eV": [-4.96, -5.18], "ICOBI": [0.619, 0.646]}}, {"atoms": "1 lifted Hf, bonded to 6 Br of the added atoms", "rise_Å": 4.22, "Bader_charge_e": [2.67, 2.3], "change_of_Löwdin_charge_e": -0.55, "back_bonds_an_atom": {"before": 6.0, "kept": 0.0, "broken": 6.0}}, {"atoms": "3 O, bonded to 1 H of the added atoms", "rise_Å": -0.15, "Bader_charge_e": [-1.35, -1.34], "change_of_Löwdin_charge_e": 0.03, "back_bonds_an_atom": {"before": 3.0, "kept": 2.7, "broken": 0.3}, "kept_back_bonds": {"to": "Hf", "length_Å": [2.197, 2.264], "ICOHP_eV": [-4.41, -3.3], "ICOBI": [0.574, 0.386]}}, {"atoms": "4 O, bonded to 2 H of the added atoms", "rise_Å": 0.51, "Bader_charge_e": [-1.29, -1.26], "change_of_Löwdin_charge_e": 0.06, "back_bonds_an_atom": {"before": 2.0, "kept": 0.8, "broken": 1.2, "new": {"Hf": 0.2}}, "kept_back_bonds": {"to": "Hf", "length_Å": [1.952, 2.223], "ICOHP_eV": [-7.35, -3.65], "ICOBI": [0.987, 0.401]}}], "broken_back_bonds_in_the_cell": 9, "held_by_hydrogen_bonds_alone": {"HBr": 1}}, "levels_eV": {"about": "The edges are the highest filled and lowest empty levels on the mesh, from the vacuum over the top face. The whole slab's are often states of its untreated back, so the upper half's take only levels with a third or more of their weight above about the starting slab's middle, and can jump by 1 eV or more as a level crosses that share. They are a thin slab's, which may be surface states, and aren't the bulk's ionisation energy or electron affinity.", "edges": {"r²SCAN+rVV10": {"before": {"whole_slab": [-7.07, -2.8], "upper_half": [-7.07, -2.8]}, "after": {"whole_slab": [-7.62, -3.81], "upper_half": [-7.62, -3.81]}}, "HSE06": {"before": {"whole_slab": [-7.76, -2.43], "upper_half": [-7.76, -2.43]}, "after": {"whole_slab": [-8.11, -3.43], "upper_half": [-8.11, -3.43]}}}, "rise_of_the_vacuum_level_over_the_held_atoms'_potential": {"r²SCAN+rVV10": 1.15, "RPBE": 1.18, "rev-vdW-DF2": 1.01, "HSE06": 1.19}}, "other_structures": {"others_that_r²SCAN+rVV10_relaxed_to_within_0.01_to_0.2_eV_a_cell": 3, "some_with_other_sites_or_bonds (which needn't be the next lowest)": [{"r²SCAN+rVV10_energy_above_this_one_eV_a_cell": 0.26, "added_atoms": "11 H bonded to 1 O; 7 Br bonded to 1 Hf; 2 Br bonded to 2 Hf; 1 Br bonded to 1 H; 1 Br bonded to 1 Hf, with at least one of those over 0.6 Å above it; 1 Br bonded to 2 Hf, with at least one of those over 0.6 Å above it; 1 H bonded to 1 Br. Broken bonds of the surface's own: 9. New ones: 2."}, {"r²SCAN+rVV10_energy_above_this_one_eV_a_cell": 0.69, "added_atoms": "12 H bonded to 1 O; 5 Br bonded to 1 Hf; 3 Br bonded to 2 Hf; 2 Br bonded to 1 Hf, with at least one of those over 0.6 Å above it; 1 Br bonded to 2 Hf, with at least one of those over 0.6 Å above it; 1 Br held by hydrogen bonds alone. Broken bonds of the surface's own: 11. New ones: 4."}, {"r²SCAN+rVV10_energy_above_this_one_eV_a_cell": 3.57, "added_atoms": "6 Br bonded to 1 H; 6 H bonded to 1 Br; 6 H bonded to 1 O; 4 Br bonded to 1 Hf; 2 Br bonded to 2 Hf. Broken bonds of the surface's own: 0. New ones: 1."}]}, "structure": {"about": "Relaxed in r²SCAN+rVV10, in Cartesian Å, and without its 52 deepest atoms.", "cell": [[11.045, 0.0, 0.0], [-0.301, 10.819, 0.0], [0.0, 0.0, 31.0]], "added": ["Br 9.10 9.61 18.08", "Br 7.97 2.15 16.92", "H 9.55 3.89 16.26", "Br 0.42 1.20 16.00", "Br 10.38 4.99 15.83", "Br 6.48 9.78 15.48", "H 5.72 1.01 14.73", "H 6.06 2.51 14.43", "Br 9.94 9.02 14.40", "H 6.96 7.18 14.11", "Br 2.16 6.86 14.04", "H 8.46 7.56 13.84", "Br 2.71 3.06 13.57", "Br 8.73 1.43 13.55", "H 10.26 4.43 13.54", "H 6.24 10.31 13.51", "Br 2.98 10.45 13.29", "H 8.94 3.87 12.94", "Br 6.02 4.52 12.87", "H 0.78 8.89 12.83", "H 5.57 9.62 12.26", "H 1.35 1.04 12.21", "Br 5.07 7.67 12.14", "H 4.16 5.17 11.50"], "others": ["Hf 9.22 0.10 16.01", "O 5.52 1.77 14.14", "O 7.70 7.01 13.52", "O 9.81 4.23 12.70", "O 6.02 10.48 12.53", "Hf 4.80 1.68 12.00", "O 0.88 8.70 11.88", "O 0.94 5.08 11.73", "O 9.41 6.83 11.56", "Hf 1.99 6.79 11.51", "Hf 7.40 6.52 11.37", "O 1.49 1.19 11.26", "O 9.63 10.52 11.24", "Hf 7.95 0.22 11.20", "Hf 1.94 3.44 11.08", "O 6.51 1.90 11.08", "O 3.32 5.27 11.02", "O 7.91 8.73 10.88", "O 8.25 4.75 10.69", "Hf 10.25 5.14 10.68", "Hf 10.04 8.57 10.67", "O 3.82 2.79 10.67", "Hf 2.33 10.03 10.61", "O 4.40 0.23 10.60", "O 0.01 3.14 10.22", "O 2.87 8.13 10.21", "O 8.83 1.76 10.17", "O 0.38 6.93 10.01", "Hf 10.73 1.09 9.93", "O 0.48 9.92 9.72", "Hf 7.39 3.20 9.60", "O 5.78 4.38 9.59", "O 6.68 10.47 9.55", "O 6.80 6.85 9.45", "O 2.06 4.09 9.11", "Hf 4.04 3.97 8.80", "Hf 7.33 8.69 8.78", "O 9.38 8.13 8.75", "Hf 5.21 0.34 8.66", "O 10.33 5.06 8.65", "O 2.83 10.20 8.56"]}, "run_times": ["r²SCAN+rVV10 relaxation of the starting surface in our DFT code, with other functionals' single points (93 atoms): 1,091 s on 16 vCPUs (AMD EPYC).", "r²SCAN+rVV10 relaxations of a gas in our DFT code, with other functionals' single points, 3 runs (2 to 5 atoms): 159 to 800 s each on 8 vCPUs (AMD EPYC).", "relaxations with the treatment undone, on the learned potential PET-MAD-S (1.6): 48 s on 16 vCPUs (AMD EPYC 9755).", "HSE06 single points in our DFT code, from r²SCAN+rVV10's states (93 atoms): 49 s on one H200.", "basin hopping on the learned potentials PET-MAD-XS and PET-MAD-S (1.6), 4 runs (117 atoms): 2,248 to 5,102 s each on 16 vCPUs (AMD EPYC).", "random changes to structures, with no calculation, 2 runs: 6 to 8 s each on 4 vCPUs (AMD EPYC, Intel Xeon).", "relaxations with a learned potential, and not DFT, 7 runs (117 atoms): 1 to 38 s each on one shared H100.", "r²SCAN+rVV10 relaxations of a coverage's candidates in our DFT code, with other functionals' single points, 3 runs (117 atoms): 2,054 to 4,208 s each on 16 vCPUs (AMD EPYC, AMD EPYC 9755).", "r²SCAN+rVV10 relaxations of the surfaces that products leave behind, in our DFT code, with other functionals' single points (114 atoms): 4,159 s on 16 vCPUs (AMD EPYC 9755).", "HSE06 single points in our DFT code, from r²SCAN+rVV10's states (117 atoms): 144 s on one H100."]}